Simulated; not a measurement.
{"formula": "Rb2PbHg2Se4", "space_group": "C2/m", "property": "orbital make-up of the electronic states", "method": {"name": "r²SCAN+rVV10, with Löwdin's projections of the states", "program": "our DFT code", "known_error": "In our tests on 61 crystals, our DFT code and VASP agreed within 0.05 eV on a centre and 1 point on a share nine times in ten, but another choice of orbitals often changes a share by 10 to 60% of itself, and typically moves a centre by 0.1 eV, or by 0.3 for an early metal's d and 0.7 for a metal's p."}, "notes": ["Our DFT code projects the states on free atoms' orbitals, made orthogonal by Löwdin's method, and our own script averages over energy, so counts and shares are approximate.", "A shell's centre is the mean energy of the middle 80% of its filled states, over all its element's atoms, and its marks are the means around their 10% and 90% points. Its count includes its share of the bonds, so a formally empty shell has one too.", "Energies are from the valence-band top, and states are counted down to −17 eV. A shell may have gaps between its marks, so its centre is a mean and needn't be a level. Weight in a distant band can pull a mark far out, and the centre too.", "The shares of the highest filled and the lowest empty state are means over any states that are degenerate with them. Those within 0.3 eV can differ, since a flatter band nearby can outweigh that state.", "These states are calculated without spin–orbit coupling, which would split Hg 5d, Pb 6p, Rb 4p and Se 4p.", "The remaining notes are on the crystal's structure and ground state.", "Without spin–orbit coupling, a narrow gap in r²SCAN+rVV10 of a compound of Sb, Te, Hg or Tl can be too wide as well as too narrow."], "caution": "Some of these results are doubtful; see the notes after them.", "structure": {"cell": {"a": 16.509, "b": 4.389, "c": 8.088, "beta": 109.53}, "sites": [["Rb", "4i", 0.1278, 0, 0.555], ["Pb", "2a", 0, 0, 0], ["Hg", "4i", 0.3352, 0, 0.0121], ["Se", "4i", 0.2073, 0, 0.1939], ["Se", "4i", 0.4837, 0, 0.2556]], "relaxed_in": "r²SCAN+rVV10", "starting_structure": "a calculated one from the Alexandria database"}, "values": {"filled_shells": {"Rb 4p": {"electrons_per_atom": 6.0, "centre_eV": -10.94, "lower_mark_eV": -11.1, "upper_mark_eV": -10.9}, "Pb 6s": {"electrons_per_atom": 2.0, "centre_eV": -7.09, "lower_mark_eV": -8.9, "upper_mark_eV": -1.4}, "Pb 6p": {"electrons_per_atom": 1.7, "centre_eV": null, "lower_mark_eV": null, "upper_mark_eV": -1.5}, "Hg 5d": {"electrons_per_atom": 10.0, "centre_eV": -6.76, "lower_mark_eV": -7.2, "upper_mark_eV": -5.8}, "Se 4p": {"electrons_per_atom": 4.9, "centre_eV": -1.87, "lower_mark_eV": -5.1, "upper_mark_eV": -0.6}}, "shares_within_0.3_eV_of_the_valence_band_top_percent": {"Se 4p": 82, "Pb 6s": 11, "Hg 5d": 1, "Pb 6p": 1, "the rest": 5}, "shares_within_0.3_eV_of_the_conduction_band_bottom_percent": {"Se 4p": 32, "Pb 6p": 2, "Pb 6s": 1, "the rest": 65}, "shares_of_the_highest_filled_state_percent": {"Se 4p": 82, "Pb 6s": 12, "Hg 5d": 1, "the rest": 5}, "shares_of_the_lowest_empty_state_percent": {"Se 4p": 29, "Pb 6s": 2, "the rest": 69}}, "ground_state": {"method": "r²SCAN+rVV10", "program": "our DFT code", "energy_above_hull_meV_per_atom": 16, "magnetic_order": "none"}, "notes_on_the_results": {"notes": ["Part of Pb 6p lies far down, among the s bands, which pull its lower mark down to −11.7 eV, and can pull its centre too, which comes out at −3.59 eV, so neither is given as a value.", "The highest energy at which Rb 4p holds most of the states is −10.81 eV, and the next band begins 2.60 eV above that.", "The rest of the states lies in shells that aren't named, such as most elements' outer s, or in no orbital, as between the atoms. At the conduction-band bottom it is so large that the named shells are a poor description. Most metals' empty p shells aren't projected on, so their neighbours' counts and shares take in part of that weight."]}, "run_times": {"this_property": ["Our DFT code, r²SCAN+rVV10 single point with density of states (9 atoms, 144 k-points, 1,352-point k-mesh for the density of states): 61 s on 16 vCPUs (Intel Xeon)."]}}